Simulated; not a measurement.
{"formula": "Na2In2GeS6", "space_group": "Cc", "property": "the band gap in the modified Becke–Johnson potential, a semilocal stand-in for a hybrid", "method": {"name": "the mBJ potential, starting from the crystal as relaxed in r²SCAN+rVV10", "program": "VASP 6.6.1", "run_in": "mBJ", "in_general": "Tran and Blaha's potential (2009) is made for gaps. It is self-consistent on the ground state's structure and magnetic order, without spin–orbit coupling. In our tests against measured gaps, it erred by 0.2 eV without bias for 29 common s–p semiconductors, where r²SCAN was 0.55 too low. mBJ averaged 0.7 too low for wide-gap insulators, 0.4 for empty d shells and 1.3 for copper(I). Open d shells can be far off. VASP gives the potential and its levels, and our own scripts find the band edges.", "caveats": ["The authors of mBJ fitted its two parameters to the measured band gaps of 23 solids, and this crystal may have been among them."]}, "values": {"band_gap_in_mBJ_in_eV": 3.46, "excess_of_the_least_direct_gap_over_the_band_gap_in_mBJ_in_eV": 0}, "structure": {"cell": {"a": 12.164, "b": 7.771, "c": 12.294, "beta": 109.05}, "sites": [["Na", "4a", 0, 0.0754, 0], ["Na", "4a", 0.2203, 0.3023, 0.6684], ["In", "4a", 0.0396, 0.4184, 0.3131], ["In", "4a", 0.3543, 0.0649, 0.0073], ["Ge", "4a", 0.2927, 0.2241, 0.2538], ["S", "4a", 0.02, 0.2758, 0.4832], ["S", "4a", 0.2156, 0.0022, 0.8099], ["S", "4a", 0.2173, 0.2526, 0.0655], ["S", "4a", 0.251, 0.4558, 0.3399], ["S", "4a", 0.4169, 0.1965, 0.626], ["S", "4a", 0.4843, 0.2294, 0.3021]], "relaxed_in": "r²SCAN+rVV10", "starting_structure": "a measured one from the Crystallography Open Database"}, "notes_on_the_results": {"notes": ["Band gap in mBJ, by VASP, on the structure that r²SCAN+rVV10 gave: 3.46 eV, direct, at Γ.", "The potential's strength c, which follows from the cell's mean of |∇ρ|/ρ, is 1.30. Becke and Johnson's own potential has c = 1.", "Band gap in r²SCAN+rVV10 itself, by our DFT code in the ground state: 2.71 eV, direct, at Γ."]}, "run_times": {"this_calculation": ["VASP, mBJ ground state and band-edge search (22 atoms, 24 k-points): 20 min on 16 vCPUs (Intel Xeon)."]}}